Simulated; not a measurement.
{"formula": "Fe3Pd12Cu", "space_group": "P4/mmm", "property": "magnetocrystalline anisotropy and orbital moments", "method": {"name": "r²SCAN with spin–orbit coupling, in the projected form, by second variation, summed by tetrahedra", "program": "dft", "known_error": "On 20 ferromagnetic metals in our tests, given their measured structures and orders, it had the measured easy direction for 16 and the anisotropy constant within a factor of two for 10, but another order can reverse its sign. r²SCAN has no unique form for spins that can tilt. On 60 random magnets with small cells, in the DFT code but with smearing, older PAW data and coarser k-meshes, the spin–orbit part in its multicollinear form, which we trust less, differed from the projected form's by a median of 21%, and had the other sign for 6. In the projected form, second variation came within 10% of self-consistent runs for 56 of the 58 of those that had both."}, "notes": ["The anisotropy is for 0 K, and includes the dipolar energy. We haven't tested the orbital moments against measurements.", "An element's sites are numbered as they come in the structure.", "The remaining notes are on the crystal's structure and ground state.", "r²SCAN puts the magnetic metals Cr, Fe and Co too low in energy beside many of their compounds, so one that has been made can seem unstable, most of all where that element is among its competing phases.", "r²SCAN can give a metal moments that are too large, or that the real one lacks, and can choose the wrong order."], "structure": {"cell": {"a": 3.859, "c": 15.397}, "sites": [["Fe", "1a", 0, 0, 0], ["Fe", "2g", 0, 0, 0.2535], ["Pd", "1c", 0.5, 0.5, 0], ["Pd", "1d", 0.5, 0.5, 0.5], ["Pd", "2h", 0.5, 0.5, 0.2496], ["Pd", "4i", 0, 0.5, 0.125], ["Pd", "4i", 0, 0.5, 0.374], ["Cu", "1b", 0, 0, 0.5]], "relaxed_in": "r²SCAN", "starting_structure": "a calculated one from the Alexandria database"}, "values": {"anisotropy_constant_MJ_per_m3": -0.24, "anisotropy_energy_meV_per_magnetic_atom": -0.11, "easy_plane_at_right_angles_to": "c", "direction_is_clear_of_the_k_point_error": true, "field_that_turns_it_out_of_the_plane_T": 0.82, "spin_magnetisation_T": 0.72, "orbital_moments_μB": {"spins along c": {"Fe1": 0.065, "Fe2": 0.067, "Pd1": 0.037, "Pd2": 0.034, "Pd3": 0.035, "Pd4": 0.034, "Pd5": 0.032}, "spins along a": {"Fe1": 0.064, "Fe2": 0.064, "Pd1": 0.035, "Pd2": 0.037, "Pd3": 0.032, "Pd4": 0.036, "Pd5": 0.034}}}, "ground_state": {"method": "r²SCAN", "program": "dft", "energy_above_hull_meV_per_atom": 19, "magnetic_order": "ferromagnetic"}, "notes_on_the_results": {"notes": ["Spin–orbit coupling is added to the collinear state by second variation. In r²SCAN the spin moments within atomic spheres are Fe1 3.56, Fe2 3.55, Pd1 0.36, Pd2 0.28, Pd3 0.36, Pd4 0.36, Pd5 0.33 μB. The magnetic atoms are taken to be those of Fe1 and Fe2.", "The spins lie in the plane at right angles to c. Along c they cost 0.112 meV per magnetic atom more, so K = −0.236 MJ/m³, to within about 0.055 from the k-points and how they are summed.", "In meV per magnetic atom, the energy along a less that along c is made of −0.092 from spin–orbit coupling in second variation with smearing, +0.000 from removing the smearing and −0.021 from the dipolar fields between the atoms (without a sample's shape). Half the change in each element's spin–orbit energy is Fe +0.017, Pd −0.102, Cu −0.002. That splits what two elements cause together equally between them, and would add up to the first part if second order were exact.", "Orbital moments are means over a site's atoms, projected on orthogonalised (Löwdin) atomic orbitals, in second variation, and positive where parallel to the atom's spin.", "As a magnet it has no easy axis, and so no magnetic hardness.", "The dipolar part is summed over the spin density of the run without spin–orbit coupling. It leaves out each atom's field on itself, taking an atom to be all the points that lie nearest to it.", "In its projected form, r²SCAN sees the spin density only along the direction that is being tested, so a tilt of the spins away from that direction has no exchange field.", "The finest k-mesh has 1,600 points. The directions' energies are summed on it by tetrahedra, which have no smearing but converge more slowly with the k-mesh. The density, the spin and orbital moments and the elements' shares have a Gaussian smearing of 0.1 eV. The PAW data and the cutoff, of 561 eV, are the defaults of the DFT code."]}, "run_times": {"this_property": ["r²SCAN single point (16 atoms, 200 k-points, spin-polarised): 28 s on 8 vCPUs (Intel Xeon).", "NumPy and SciPy, dipolar sum over the spin density: 7 s on 8 vCPUs (Intel Xeon).", "r²SCAN single point with force-theorem magnetic anisotropy, continued from the converged state (16 atoms, 200 k-points, 1,600-point k-mesh for the non-self-consistent bands, spin-polarised): 4.7 min on 8 vCPUs (Intel Xeon).", "Together these used 42 vCPU-minutes."]}}